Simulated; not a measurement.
{"formula": "Ba2Pt5B4", "space_group": "C2/m", "property": "plasma frequency and Fermi velocity", "method": {"name": "r²SCAN", "program": "The DFT code and BoltzTraP2 26.3.1", "known_error": "In our tests on 28 metals, its plasma frequencies missed the measured ones by 13% in the median and were mostly too high, most of all in the magnets Fe and FeSn, at 1.7 and 2.6 times the measured."}, "notes": ["BoltzTraP2 interpolated the bands from 6991 irreducible k-points. The sums over the Fermi surface are at 300 K, without spin–orbit coupling. The plasma frequency is Drude's, unscreened. All electrons are taken to have one mean free path λ, which isn't calculated. Correlations that make electrons heavier are left out."], "structure": {"cell": {"a": 10.294, "b": 5.562, "c": 7.495, "beta": 123.87}, "sites": [["Ba", "4i", 0.2828, 0, 0.878], ["Pt", "2a", 0, 0, 0], ["Pt", "8j", 0.0769, 0.243, 0.376], ["B", "4i", 0.22, 0, 0.3262], ["B", "4i", 0.4032, 0, 0.3833]], "relaxed_in": "r²SCAN", "starting_structure": "a calculated one from the Alexandria database"}, "values": {"plasma_frequency_eV": 3.13, "rms_fermi_velocity_1e5_m_per_s": 5.36, "resistivity_times_mean_free_path_1e-16_ohm_m2": 28.8, "lowest_plasma_frequency_eV": 2.06, "highest_plasma_frequency_eV": 3.63, "resistivity_times_mean_free_path_along_best_axis_1e-16_ohm_m2": 21.3, "resistivity_times_mean_free_path_along_worst_axis_1e-16_ohm_m2": 55.8}, "ground_state": {"method": "r²SCAN", "program": "dft", "energy_above_hull_meV_per_atom": 45, "magnetic_order": "none"}, "notes_on_the_results": {"notes": ["The plasma frequency is 3.63 eV at 12° from a, 3.46 along b and 2.06 at 12° from the normal to the ab plane, with a root mean square of 3.13. On their own k-mesh, these sums have 0.21 states per eV and atom at the Fermi level.", "The resistivity times λ is 21.3 × 10⁻¹⁶ Ω m² at 13° from a, 25.4 along b and 55.8 at 13° from the normal to the ab plane, with a harmonic mean of 28.8."]}, "run_times": {"this_property": ["r²SCAN single point with band energies, 15 runs (11 atoms, 288 k-points): from 12 s (bands at 119 k-points) to 33 s (bands at 1,166 k-points) on 16 vCPUs (AMD EPYC), summing to 5.8 min.", "BoltzTraP2, band interpolation and Boltzmann transport, 4 runs (11 atoms, 5 bands): from 5 s (119 irreducible k-points) to 35 s (2,452 irreducible k-points) on 4 vCPUs (AMD EPYC), summing to 54 s.", "BoltzTraP2, band interpolation and Boltzmann transport (11 atoms, 5 bands, 6,991 irreducible k-points): 1.9 min on 32 vCPUs (AMD EPYC).", "Together these used 2.6 vCPU-hours."]}}